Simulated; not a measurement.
{"material": "CoGa on Ga₂AsSb(110)", "family": "semiconductors under one contact", "design": {"semiconductor": "Ga2AsSb", "face": "(110)", "contact": "CoGa"}, "name": "CoGa on Ga₂AsSb(110)", "semiconductor": "Ga2AsSb", "semiconductor_face": "(110)", "contact": "CoGa", "contact_structure": "CsCl type", "contact_space_group": "Pm-3m", "spin": "parallel moments", "terminating_element": null, "segregated_element": null, "method": "Periodic cells of alternating semiconductor and contact, each with two interfaces and its own orientation of the contact, which takes the strain. The learned potential PET-MAD chose each cell's endings and arrangement. Our DFT code then relaxed all but the semiconductor's middle in r²SCAN (PAW, 480 eV). A barrier joins r²SCAN's Fermi level to the bulk's HSE06 band edges through the electrostatic potential in that middle, with spin–orbit coupling in the valence edge. It and the interface energy are means of the cell's two interfaces. The interface energy is against the bulk semiconductor and the strained contact, whose strain energy is the learned potential's, at the chemical potentials given, which are in the middle of any range that is left free, and against the pure element for any added atoms. That with no reservoir has each cell at the potentials that favour it least, of those that the two crystals allow with the difference between the two mixed elements held as given. A relaxation has settled once its forces are under 0.12 eV/Å and the next step promises under 0.03 eV, or once they are under 0.35 eV/Å and two steps have gained under 0.03 eV.", "check_against_measurements": {"summary": "The calculated electron barriers were compared with 84 published values, for cleanly laid metals and a few silicides on 16 semiconductors, and their difference between two semiconductors under one contact was 0.42 eV off (root mean square), or 0.38 eV without two partly finished cases. Diamond, SiC, GaN and ZnO were then set aside, as their barriers had been 0.6 to 1.2 eV off in separate checks of changing the contact, and on the other eleven it was 0.30 eV off, against 0.58 eV for predicting none, with barriers that were 0.16 eV too low on average, and nearly 0.4 eV on ZnS, ZnTe and CdTe. The difference between two contacts on one III–V crystal was worse than predicting none, and so was that between two nitrides or other such compounds on Si or Ge. On Ge, counting a later comparison, six of the seven contacts that were calculated under 0.35 eV measure 0.49 to 0.60. The ordered alloys, InAs, GaSb, AlSb, AlP, BP, BAs, BeTe, CdSe, the polar faces of CdS, compound contacts on any of these but Si and Ge, hole barriers, interface energies and the effect of changing the face are unchecked.", "properties": {"electron barrier": {"bar": "missed, with an error in a change of 0.42 eV, against a bar of 0.40 and 1.50 for predicting no change, once two partly finished cases are counted", "least_change_taken_as_resolved": "0.45 eV"}}, "failed": {"a barrier's change between two contacts on one III–V crystal": "an error in a change of 0.22 eV, against a bar of 0.40 and 0.17 for predicting no change", "a barrier's change between two nitrides or other such compounds on Si or Ge": "an error in a change of 0.36 eV, against a bar of 0.40 and 0.26 for predicting no change"}}, "notes": ["arsenic's chemical potential is against its layers as r²SCAN relaxed them, which lie much further apart than in grey arsenic", "every interface is clean and at 0 K; the search lets the outer 3 to 4 Å of each crystal mix, which for a reactive metal can take up most or all of the contact, as that may be only 11 Å thick", "the search is short and can miss the lowest arrangement, and the barriers have no image lowering or band bending", "the k-mesh is shifted to leave out the zone's centre, so states at a band's very edge aren't sampled; a negative barrier means that the Fermi level lies in the band, and its size is rough", "VASP supplied the band edges' small steps from the k-mesh to the true extrema, and the spin–orbit shift", "the two mixed elements' chemical potentials differ as the energies of formation of GaAs and GaSb do, or as nearly as the contact allows", "the learned potential has no spin; in r²SCAN the moments were set parallel and no other order was tried, though the real crystal may be antiferromagnetic or nonmagnetic", "Ga₂AsSb is an ordered crystal, which stands for the alloy with equal parts", "a parent compound's calculated gap is 0.2 to 0.4 eV too narrow, so this crystal's is probably narrower than the real alloy's"], "caution": "Some of these results are doubtful; see the notes after them.", "electron_barrier_eV": 0.07, "hole_barrier_eV": 0.34, "hse06_band_gap_eV": 0.41, "interface_energy_J_per_m2": 0.83, "interface_energy_with_no_reservoir_J_per_m2": 0.93, "values_are": "means over the cells", "cells_without_a_result": 1, "barrier_standard_error_eV": 0.08, "barrier_standard_error_is": "from the 0.14 eV by which such a contact's cells usually scatter", "chemical_potentials_against_the_elements_eV": {"Ga": -0.18, "As": -0.65, "Sb": -0.21, "Co": -0.18}, "cells": [{"contact_face": "(110)", "contact_strains_percent": [-2.4, -2.4], "area_angstrom2": 98.6, "formula": "As24Co58Ga115Sb28", "electron_barrier_eV": 0.06, "hole_barrier_eV": 0.36, "interface_energy_J_per_m2": 0.87, "rough_electron_barriers_at_the_semiconductors_upper_and_lower_faces_from_the_field_in_its_middle_eV": [0.0, 0.12], "k_mesh": [4, 2, 1], "largest_force_eV_per_angstrom": 0.031, "relaxation_settled": true, "thickest_mixed_layer_angstrom": 0.0, "contact_atoms": 121, "contact_atoms_over_3.6_angstrom_from_the_semiconductors": 90, "structure_from_the_learned_potential": {"lattice_angstrom": [[8.351, 0.0, 0.0], [0.0, 11.811, 0.0], [2.578, -2.2, 41.357]], "species": ["Ga", "Ga", "Ga", "Ga", "Ga", "Ga", "Co", "Ga", "Co", "Co", "Co", "Ga", "Ga", "Co", "Co", "Co", "Co", "Co", "Co", "Co", "Co", "Ga", "Ga", "Ga", "Ga", "Ga", "Ga", "Ga", "Ga", "Co", "Ga", "Co", "Ga", "Ga", "Sb", "Sb", "Ga", "Sb", "Ga", "Sb", "As", "As", "Ga", "As", "Ga", "As", "Ga", "Ga", "Ga", "Ga", "Ga", "Ga", "Sb", "Sb", "Sb", "Sb", "As", "Ga", "As", "Ga", "As", "Ga", "As", "Ga", "Ga", "Sb", "Ga", "Sb", "Ga", "Sb", "Ga", "Sb", "As", "Ga", "As", "Ga", "As", "Ga", "As", "Ga", "Ga", "Sb", "Ga", "Sb", "Ga", "Sb", "Ga", "Sb", "As", "Ga", "As", "Ga", "As", "Ga", "As", "Ga", "Ga", "Sb", "Ga", "Sb", "Ga", "Sb", "Ga", "Sb", "As", "As", "As", "As", "Ga", "Ga", "Ga", "Ga", "Sb", "Ga", "Ga", "Sb", "Ga", "Ga", "Sb", "Sb", "As", "Ga", "As", "Ga", "As", "As", "Ga", "Ga", "Sb", "Sb", "Ga", "Sb", "Ga", "Sb", "Ga", "Ga", "Co", "Ga", "Ga", "Co", "Ga", "Ga", "Ga", "Co", "Co", "Co", "Ga", "Ga", "Co", "Ga", "Ga", "Co", "Co", "Co", "Co", "Co", "Co", "Co", "Co", "Co", "Co", "Co", "Ga", "Ga", "Ga", "Ga", "Ga", "Ga", "Ga", "Ga", "Ga", "Co", "Co", "Co", "Co", "Co", "Co", "Co", "Co", "Co", "Ga", "Ga", "Ga", "Ga", "Ga", "Ga", "Ga", "Ga", "Ga", "Co", "Co", "Co", "Co", "Co", "Co", "Co", "Co", "Co", "Ga", "Ga", "Ga", "Ga", "Ga", "Ga", "Ga", "Ga", "Ga", "Co", "Co", "Co", "Co", "Co", "Co", "Co", "Co", "Co", "Ga", "Ga", "Ga", "Ga", "Ga", "Ga", "Ga", "Ga", "Ga"], "cartesian_positions_angstrom": [[5.367, 9.318, -15.718], [8.111, 1.455, -15.636], [4.382, 11.982, -15.624], [6.293, 6.627, -15.644], [0.717, 10.534, -15.605], [2.559, 5.407, -15.57], [6.755, 11.268, -15.698], [3.474, 2.69, -15.531], [4.837, 4.682, -15.706], [2.047, 0.755, -15.691], [3.965, 7.369, -15.707], [1.663, 8.004, -15.549], [7.205, 4.114, -15.529], [3.042, 9.944, -15.699], [5.821, 2.131, -15.692], [7.684, 8.601, -15.675], [0.276, 6.058, -15.649], [1.169, 3.425, -15.581], [4.805, 10.625, -13.752], [5.862, 8.021, -13.773], [0.278, 11.852, -13.711], [4.45, 6.081, -13.758], [6.197, 0.733, -13.709], [5.378, 3.454, -13.586], [2.546, 11.253, -13.573], [0.858, 4.78, -13.565], [1.534, 2.067, -13.579], [7.168, 9.965, -13.516], [8.126, 7.278, -13.544], [3.177, 4.092, -13.476], [3.531, 8.664, -13.496], [7.541, 2.744, -13.459], [7.528, 4.7, -11.746], [4.612, 11.679, -11.658], [1.834, 7.639, -11.709], [3.206, 2.257, -11.614], [0.209, 11.364, -11.488], [5.972, 6.954, -11.512], [3.433, 5.454, -11.443], [6.904, 1.641, -11.228], [4.257, 10.377, -9.5], [8.355, 4.447, -9.361], [6.245, 8.838, -9.516], [0.016, 10.236, -9.348], [2.152, 9.003, -9.495], [4.06, 4.506, -9.203], [2.046, 3.04, -9.354], [6.202, 3.217, -9.22], [4.179, 11.657, -7.334], [0.041, 5.848, -7.3], [8.32, 11.697, -7.304], [4.181, 5.892, -7.206], [2.116, 7.449, -7.355], [6.292, 7.402, -7.319], [2.078, 1.412, -7.325], [6.227, 1.459, -7.289], [0.0, 10.334, -5.22], [6.264, 8.96, -5.22], [0.0, 4.429, -5.22], [6.264, 3.055, -5.22], [4.176, 10.334, -5.22], [2.088, 8.96, -5.22], [4.176, 4.429, -5.22], [2.088, 3.055, -5.22], [0.0, 11.708, -3.132], [6.264, 7.381, -3.132], [0.0, 5.803, -3.132], [6.264, 1.476, -3.132], [4.176, 11.708, -3.132], [2.088, 7.381, -3.132], [4.176, 5.803, -3.132], [2.088, 1.476, -3.132], [0.0, 10.334, -1.044], [6.264, 8.96, -1.044], [0.0, 4.429, -1.044], [6.264, 3.055, -1.044], [4.176, 10.334, -1.044], [2.088, 8.96, -1.044], [4.176, 4.429, -1.044], [2.088, 3.055, -1.044], [0.0, 11.708, 1.044], [6.264, 7.381, 1.044], [0.0, 5.803, 1.044], [6.264, 1.476, 1.044], [4.176, 11.708, 1.044], [2.088, 7.381, 1.044], [4.176, 5.803, 1.044], [2.088, 1.476, 1.044], [0.0, 10.334, 3.132], [6.264, 8.96, 3.132], [0.0, 4.429, 3.132], [6.264, 3.055, 3.132], [4.176, 10.334, 3.132], [2.088, 8.96, 3.132], [4.176, 4.429, 3.132], [2.088, 3.055, 3.132], [0.0, 11.708, 5.22], [6.264, 7.381, 5.22], [0.0, 5.803, 5.22], [6.264, 1.476, 5.22], [4.176, 11.708, 5.22], [2.088, 7.381, 5.22], [4.176, 5.803, 5.22], [2.088, 1.476, 5.22], [8.309, 4.473, 7.292], [4.194, 4.427, 7.292], [4.174, 10.306, 7.32], [0.003, 10.286, 7.325], [2.066, 3.123, 7.248], [6.289, 3.06, 7.27], [2.081, 8.937, 7.339], [6.244, 8.926, 7.354], [2.143, 1.46, 9.242], [4.231, 11.784, 9.321], [8.237, 5.898, 9.34], [6.395, 1.392, 9.285], [4.198, 5.792, 9.363], [0.13, 11.613, 9.431], [2.052, 7.305, 9.434], [6.14, 7.535, 9.599], [0.093, 4.268, 11.222], [2.245, 2.996, 11.295], [4.315, 4.357, 11.404], [6.365, 2.905, 11.386], [0.498, 10.462, 11.675], [4.32, 11.19, 11.721], [1.243, 8.162, 11.77], [5.424, 8.953, 11.863], [7.504, 7.07, 13.265], [6.084, 0.941, 13.291], [2.39, 10.979, 13.301], [1.169, 1.723, 13.348], [7.093, 9.984, 13.381], [3.368, 7.995, 13.382], [4.389, 5.473, 13.599], [0.452, 4.584, 13.597], [2.813, 9.743, 15.342], [3.329, 2.536, 15.365], [6.934, 3.805, 15.45], [6.542, 11.078, 15.43], [0.497, 10.379, 15.461], [4.197, 11.698, 15.475], [5.115, 9.081, 15.48], [1.913, 0.558, 15.461], [0.957, 3.188, 15.47], [7.396, 8.41, 15.476], [2.433, 5.178, 15.51], [1.433, 7.779, 15.502], [0.099, 5.841, 15.512], [5.988, 6.428, 15.586], [7.91, 1.217, 15.616], [5.589, 1.807, 15.577], [4.678, 4.453, 15.631], [4.66, 10.364, 17.555], [0.974, 9.073, 17.556], [2.809, 3.829, 17.579], [3.73, 1.185, 17.58], [0.047, 11.691, 17.588], [1.859, 6.447, 17.587], [5.612, 7.785, 17.595], [6.524, 5.136, 17.597], [7.456, 2.517, 17.613], [3.287, 8.38, 17.441], [2.356, 11.027, 17.511], [6.999, 9.744, 17.524], [1.439, 1.863, 17.537], [4.184, 5.833, 17.529], [0.484, 4.478, 17.542], [7.91, 7.115, 17.559], [6.055, 0.523, 17.57], [5.129, 3.15, 17.592], [6.525, 11.037, 19.6], [2.814, 9.726, 19.577], [7.46, 8.427, 19.607], [5.596, 1.846, 19.62], [1.887, 0.541, 19.6], [4.664, 4.479, 19.616], [0.959, 3.164, 19.603], [3.737, 7.109, 19.576], [0.019, 5.787, 19.612], [0.501, 10.383, 19.592], [5.13, 9.077, 19.592], [1.422, 7.763, 19.588], [7.921, 1.194, 19.604], [4.202, 11.691, 19.591], [6.984, 3.823, 19.61], [3.276, 2.509, 19.599], [6.056, 6.453, 19.599], [2.346, 5.135, 19.595], [4.669, 10.385, 21.63], [0.961, 9.077, 21.618], [5.593, 7.765, 21.625], [3.74, 1.197, 21.636], [0.03, 11.697, 21.631], [2.815, 3.819, 21.639], [7.453, 2.505, 21.631], [1.892, 6.447, 21.622], [6.521, 5.133, 21.624], [6.988, 9.737, 21.633], [3.277, 8.416, 21.622], [7.919, 7.108, 21.618], [6.057, 0.539, 21.647], [2.352, 11.042, 21.628], [5.131, 3.164, 21.65], [1.425, 1.854, 21.639], [4.205, 5.793, 21.635], [0.497, 4.471, 21.631], [2.804, 9.725, 23.64], [7.47, 8.433, 23.629], [3.745, 7.1, 23.668], [1.899, 0.555, 23.666], [6.518, 11.048, 23.688], [0.958, 3.155, 23.678], [5.582, 1.847, 23.676], [0.035, 5.786, 23.614], [4.684, 4.48, 23.671], [5.131, 9.071, 23.667], [1.433, 7.751, 23.661], [6.066, 6.456, 23.646], [4.198, 11.703, 23.688], [0.499, 10.396, 23.665], [3.282, 2.516, 23.701], [7.914, 1.199, 23.661], [2.36, 5.129, 23.666], [6.987, 3.82, 23.659]]}, "structure_relaxed_in_r2scan": {"lattice_angstrom": [[8.351, 0.0, 0.0], [0.0, 11.811, 0.0], [2.541, -2.206, 41.437]], "species": ["Ga", "Ga", "Ga", "Ga", "Ga", "Ga", "Co", "Ga", "Co", "Co", "Co", "Ga", "Ga", "Co", "Co", "Co", "Co", "Co", "Co", "Co", "Co", "Ga", "Ga", "Ga", "Ga", "Ga", "Ga", "Ga", "Ga", "Co", "Ga", "Co", "Ga", "Ga", "Sb", "Sb", "Ga", "Sb", "Ga", "Sb", "As", "As", "Ga", "As", "Ga", "As", "Ga", "Ga", "Ga", "Ga", "Ga", "Ga", "Sb", "Sb", "Sb", "Sb", "As", "Ga", "As", "Ga", "As", "Ga", "As", "Ga", "Ga", "Sb", "Ga", "Sb", "Ga", "Sb", "Ga", "Sb", "As", "Ga", "As", "Ga", "As", "Ga", "As", "Ga", "Ga", "Sb", "Ga", "Sb", "Ga", "Sb", "Ga", "Sb", "As", "Ga", "As", "Ga", "As", "Ga", "As", "Ga", "Ga", "Sb", "Ga", "Sb", "Ga", "Sb", "Ga", "Sb", "As", "As", "As", "As", "Ga", "Ga", "Ga", "Ga", "Sb", "Ga", "Ga", "Sb", "Ga", "Ga", "Sb", "Sb", "As", "Ga", "As", "Ga", "As", "As", "Ga", "Ga", "Sb", "Sb", "Ga", "Sb", "Ga", "Sb", "Ga", "Ga", "Co", "Ga", "Ga", "Co", "Ga", "Ga", "Ga", "Co", "Co", "Co", "Ga", "Ga", "Co", "Ga", "Ga", "Co", "Co", "Co", "Co", "Co", "Co", "Co", "Co", "Co", "Co", "Co", "Ga", "Ga", "Ga", "Ga", "Ga", "Ga", "Ga", "Ga", "Ga", "Co", "Co", "Co", "Co", "Co", "Co", "Co", "Co", "Co", "Ga", "Ga", "Ga", "Ga", "Ga", "Ga", "Ga", "Ga", "Ga", "Co", "Co", "Co", "Co", "Co", "Co", "Co", "Co", "Co", "Ga", "Ga", "Ga", "Ga", "Ga", "Ga", "Ga", "Ga", "Ga", "Co", "Co", "Co", "Co", "Co", "Co", "Co", "Co", "Co", "Ga", "Ga", "Ga", "Ga", "Ga", "Ga", "Ga", "Ga", "Ga"], "cartesian_positions_angstrom": [[5.377, 9.311, -15.721], [8.11, 1.463, -15.65], [4.383, 11.982, -15.651], [6.307, 6.62, -15.656], [0.719, 10.528, -15.607], [2.579, 5.392, -15.59], [6.759, 11.282, -15.725], [3.478, 2.693, -15.568], [4.858, 4.665, -15.766], [2.039, 0.745, -15.716], [3.974, 7.358, -15.743], [1.674, 8.0, -15.59], [7.225, 4.103, -15.554], [3.053, 9.94, -15.732], [5.819, 2.131, -15.76], [7.685, 8.6, -15.701], [0.297, 6.059, -15.699], [1.186, 3.417, -15.615], [4.807, 10.634, -13.771], [5.874, 7.994, -13.768], [0.274, 11.872, -13.698], [4.46, 6.045, -13.785], [6.196, 0.741, -13.75], [5.36, 3.431, -13.668], [2.536, 11.234, -13.626], [0.838, 4.782, -13.62], [1.543, 2.082, -13.618], [7.153, 9.971, -13.555], [8.148, 7.273, -13.584], [3.165, 4.058, -13.435], [3.562, 8.652, -13.536], [7.533, 2.747, -13.428], [7.542, 4.701, -11.751], [4.586, 11.668, -11.675], [1.849, 7.679, -11.744], [3.169, 2.227, -11.594], [0.2, 11.353, -11.496], [5.96, 6.924, -11.509], [3.414, 5.493, -11.454], [6.837, 1.64, -11.225], [4.269, 10.373, -9.502], [8.349, 4.454, -9.342], [6.251, 8.815, -9.54], [0.022, 10.234, -9.341], [2.164, 9.008, -9.498], [4.018, 4.511, -9.198], [2.023, 3.017, -9.33], [6.176, 3.24, -9.21], [4.186, 11.645, -7.338], [0.03, 5.859, -7.292], [8.312, 11.691, -7.304], [4.165, 5.896, -7.201], [2.106, 7.456, -7.354], [6.278, 7.406, -7.315], [2.08, 1.391, -7.307], [6.223, 1.463, -7.294], [0.0, 10.334, -5.22], [6.264, 8.96, -5.22], [0.0, 4.429, -5.22], [6.264, 3.055, -5.22], [4.176, 10.334, -5.22], [2.088, 8.96, -5.22], [4.176, 4.429, -5.22], [2.088, 3.055, -5.22], [0.0, 11.708, -3.132], [6.264, 7.381, -3.132], [0.0, 5.803, -3.132], [6.264, 1.476, -3.132], [4.176, 11.708, -3.132], [2.088, 7.381, -3.132], [4.176, 5.803, -3.132], [2.088, 1.476, -3.132], [0.0, 10.334, -1.044], [6.264, 8.96, -1.044], [0.0, 4.429, -1.044], [6.264, 3.055, -1.044], [4.176, 10.334, -1.044], [2.088, 8.96, -1.044], [4.176, 4.429, -1.044], [2.088, 3.055, -1.044], [0.0, 11.708, 1.044], [6.264, 7.381, 1.044], [0.0, 5.803, 1.044], [6.264, 1.476, 1.044], [4.176, 11.708, 1.044], [2.088, 7.381, 1.044], [4.176, 5.803, 1.044], [2.088, 1.476, 1.044], [0.0, 10.334, 3.132], [6.264, 8.96, 3.132], [0.0, 4.429, 3.132], [6.264, 3.055, 3.132], [4.176, 10.334, 3.132], [2.088, 8.96, 3.132], [4.176, 4.429, 3.132], [2.088, 3.055, 3.132], [0.0, 11.708, 5.22], [6.264, 7.381, 5.22], [0.0, 5.803, 5.22], [6.264, 1.476, 5.22], [4.176, 11.708, 5.22], [2.088, 7.381, 5.22], [4.176, 5.803, 5.22], [2.088, 1.476, 5.22], [8.29, 4.486, 7.284], [4.187, 4.42, 7.286], [4.184, 10.299, 7.298], [0.01, 10.292, 7.324], [2.041, 3.134, 7.25], [6.285, 3.062, 7.269], [2.089, 8.933, 7.347], [6.258, 8.922, 7.36], [2.141, 1.466, 9.228], [4.249, 11.82, 9.252], [8.217, 5.898, 9.347], [6.419, 1.409, 9.287], [4.209, 5.785, 9.355], [0.142, 11.6, 9.448], [2.055, 7.288, 9.42], [6.127, 7.556, 9.613], [0.14, 4.251, 11.203], [2.324, 2.985, 11.297], [4.356, 4.379, 11.409], [6.391, 2.905, 11.408], [0.522, 10.455, 11.694], [4.283, 11.289, 11.686], [1.248, 8.142, 11.762], [5.38, 9.052, 11.821], [7.506, 7.031, 13.259], [6.062, 0.931, 13.278], [2.408, 11.01, 13.327], [1.182, 1.744, 13.318], [7.119, 9.883, 13.387], [3.378, 8.012, 13.363], [4.418, 5.525, 13.602], [0.48, 4.592, 13.587], [2.835, 9.713, 15.32], [3.345, 2.528, 15.357], [6.933, 3.821, 15.45], [6.55, 11.091, 15.374], [0.517, 10.375, 15.442], [4.212, 11.69, 15.469], [5.126, 9.069, 15.482], [1.928, 0.539, 15.445], [0.958, 3.195, 15.438], [7.412, 8.414, 15.443], [2.431, 5.184, 15.524], [1.449, 7.777, 15.5], [0.098, 5.856, 15.498], [6.001, 6.443, 15.576], [7.94, 1.213, 15.579], [5.62, 1.81, 15.564], [4.673, 4.468, 15.629], [4.673, 10.368, 17.526], [0.971, 9.082, 17.533], [2.822, 3.828, 17.57], [3.744, 1.188, 17.55], [0.057, 11.701, 17.549], [1.863, 6.451, 17.592], [5.626, 7.798, 17.599], [6.536, 5.134, 17.576], [7.471, 2.518, 17.588], [3.289, 8.394, 17.451], [2.371, 11.025, 17.494], [7.008, 9.751, 17.5], [1.456, 1.866, 17.514], [4.193, 5.838, 17.522], [0.498, 4.48, 17.521], [7.918, 7.122, 17.55], [6.067, 0.523, 17.552], [5.136, 3.152, 17.581], [6.545, 11.031, 19.582], [2.812, 9.733, 19.592], [7.464, 8.422, 19.607], [5.595, 1.845, 19.606], [1.895, 0.542, 19.592], [4.677, 4.494, 19.618], [0.967, 3.173, 19.591], [3.736, 7.12, 19.565], [0.025, 5.791, 19.609], [0.503, 10.384, 19.594], [5.131, 9.088, 19.606], [1.424, 7.771, 19.603], [7.926, 1.196, 19.603], [4.211, 11.69, 19.594], [6.992, 3.823, 19.614], [3.286, 2.508, 19.601], [6.061, 6.456, 19.612], [2.354, 5.138, 19.603], [4.658, 10.4, 21.681], [0.941, 9.072, 21.652], [5.579, 7.765, 21.648], [3.74, 1.201, 21.668], [0.026, 11.695, 21.647], [2.81, 3.812, 21.653], [7.458, 2.506, 21.642], [1.887, 6.443, 21.659], [6.528, 5.133, 21.658], [6.977, 9.737, 21.654], [3.266, 8.418, 21.65], [7.909, 7.107, 21.65], [6.058, 0.541, 21.662], [2.342, 11.039, 21.653], [5.135, 3.16, 21.664], [1.422, 1.851, 21.655], [4.201, 5.796, 21.653], [0.495, 4.471, 21.659], [2.783, 9.715, 23.702], [7.449, 8.426, 23.693], [3.725, 7.097, 23.724], [1.881, 0.545, 23.703], [6.503, 11.039, 23.734], [0.95, 3.156, 23.732], [5.574, 1.847, 23.719], [0.014, 5.784, 23.682], [4.662, 4.478, 23.702], [5.11, 9.063, 23.71], [1.414, 7.746, 23.708], [6.047, 6.452, 23.682], [4.184, 11.703, 23.734], [0.479, 10.389, 23.691], [3.271, 2.505, 23.734], [7.901, 1.194, 23.67], [2.339, 5.126, 23.706], [6.976, 3.814, 23.691]]}}, {"contact_face": "(100)", "contact_strains_percent": [3.5, -2.4], "area_angstrom2": 98.6, "formula": "As24Co48Ga112Sb28", "electron_barrier_eV": 0.08, "hole_barrier_eV": 0.33, "interface_energy_J_per_m2": 0.68, "k_mesh": [4, 2, 1], "largest_force_eV_per_angstrom": 0.076, "relaxation_settled": true, "thickest_mixed_layer_angstrom": 0.0, "contact_atoms": 108, "contact_atoms_over_3.6_angstrom_from_the_semiconductors": 84, "structure_from_the_learned_potential": {"lattice_angstrom": [[8.351, 0.0, 0.0], [0.0, 11.811, 0.0], [-2.093, -5.927, 41.325]], "species": ["Ga", "Ga", "Ga", "Ga", "Ga", "Ga", "Ga", "Ga", "Ga", "Ga", "Ga", "Ga", "Co", "Co", "Co", "Co", "Co", "Co", "Co", "Co", "Co", "Co", "Co", "Co", "Ga", "Ga", "Ga", "Ga", "Ga", "Ga", "Ga", "Ga", "Ga", "Ga", "Ga", "Ga", "Ga", "Ga", "Ga", "Ga", "Sb", "Sb", "Sb", "Sb", "As", "As", "As", "As", "Ga", "Ga", "Ga", "Ga", "Ga", "Ga", "Ga", "Ga", "Sb", "Sb", "Sb", "Sb", "As", "Ga", "As", "Ga", "As", "Ga", "As", "Ga", "Ga", "Sb", "Ga", "Sb", "Ga", "Sb", "Ga", "Sb", "As", "Ga", "As", "Ga", "As", "Ga", "As", "Ga", "Ga", "Sb", "Ga", "Sb", "Ga", "Sb", "Ga", "Sb", "As", "Ga", "As", "Ga", "As", "Ga", "As", "Ga", "Ga", "Sb", "Ga", "Sb", "Ga", "Sb", "Ga", "Sb", "As", "As", "As", "As", "Ga", "Ga", "Ga", "Ga", "Ga", "Ga", "Ga", "Ga", "Sb", "Sb", "Sb", "Sb", "As", "As", "As", "As", "Ga", "Ga", "Ga", "Ga", "Sb", "Sb", "Ga", "Sb", "Sb", "Ga", "Ga", "Ga", "Ga", "Ga", "Ga", "Ga", "Ga", "Ga", "Ga", "Ga", "Ga", "Ga", "Ga", "Ga", "Co", "Co", "Co", "Co", "Co", "Co", "Co", "Co", "Co", "Co", "Co", "Co", "Ga", "Ga", "Ga", "Ga", "Ga", "Ga", "Ga", "Ga", "Ga", "Ga", "Ga", "Ga", "Co", "Co", "Co", "Co", "Co", "Co", "Co", "Co", "Co", "Co", "Co", "Co", "Ga", "Ga", "Ga", "Ga", "Ga", "Ga", "Ga", "Ga", "Ga", "Ga", "Ga", "Ga", "Co", "Co", "Co", "Co", "Co", "Co", "Co", "Co", "Co", "Co", "Co", "Co"], "cartesian_positions_angstrom": [[7.309, 6.573, -16.788], [3.134, 6.573, -16.788], [5.235, 0.667, -16.788], [1.059, 0.667, -16.788], [7.26, 2.637, -16.782], [3.084, 2.637, -16.782], [5.284, 8.543, -16.781], [1.108, 8.543, -16.781], [0.991, 4.61, -16.772], [5.167, 4.61, -16.772], [7.378, 10.514, -16.771], [3.202, 10.514, -16.771], [5.218, 6.569, -15.374], [1.043, 6.569, -15.374], [3.152, 0.664, -15.374], [7.328, 0.664, -15.374], [0.938, 2.67, -15.356], [5.114, 2.67, -15.356], [7.432, 8.575, -15.352], [3.256, 8.575, -15.352], [7.188, 4.582, -15.332], [3.012, 4.582, -15.332], [1.182, 10.488, -15.332], [5.358, 10.488, -15.332], [1.048, 0.673, -14.006], [3.143, 6.576, -14.007], [7.319, 6.576, -14.007], [5.223, 0.673, -14.006], [3.023, 2.624, -13.889], [7.199, 2.624, -13.889], [1.164, 8.531, -13.888], [5.339, 8.531, -13.888], [0.914, 4.594, -13.791], [5.09, 4.594, -13.791], [7.45, 10.503, -13.791], [3.275, 10.503, -13.791], [0.19, 5.631, -11.545], [4.366, 5.631, -11.545], [8.169, 11.531, -11.544], [3.994, 11.531, -11.544], [6.263, 1.53, -11.519], [2.087, 1.53, -11.519], [2.1, 7.438, -11.52], [6.276, 7.438, -11.52], [8.256, 4.447, -9.378], [4.08, 4.447, -9.378], [0.106, 10.35, -9.376], [4.282, 10.35, -9.376], [1.98, 3.087, -9.388], [6.156, 3.087, -9.388], [6.382, 8.989, -9.387], [2.206, 8.989, -9.388], [8.335, 5.814, -7.292], [4.16, 5.814, -7.292], [0.021, 11.72, -7.292], [4.196, 11.72, -7.292], [2.099, 1.48, -7.319], [6.274, 1.48, -7.319], [6.258, 7.384, -7.317], [2.082, 7.384, -7.317], [0.0, 10.334, -5.22], [6.264, 8.96, -5.22], [0.0, 4.429, -5.22], [6.264, 3.055, -5.22], [4.176, 10.334, -5.22], [2.088, 8.96, -5.22], [4.176, 4.429, -5.22], [2.088, 3.055, -5.22], [0.0, 11.708, -3.132], [6.264, 7.381, -3.132], [0.0, 5.803, -3.132], [6.264, 1.476, -3.132], [4.176, 11.708, -3.132], [2.088, 7.381, -3.132], [4.176, 5.803, -3.132], [2.088, 1.476, -3.132], [0.0, 10.334, -1.044], [6.264, 8.96, -1.044], [0.0, 4.429, -1.044], [6.264, 3.055, -1.044], [4.176, 10.334, -1.044], [2.088, 8.96, -1.044], [4.176, 4.429, -1.044], [2.088, 3.055, -1.044], [0.0, 11.708, 1.044], [6.264, 7.381, 1.044], [0.0, 5.803, 1.044], [6.264, 1.476, 1.044], [4.176, 11.708, 1.044], [2.088, 7.381, 1.044], [4.176, 5.803, 1.044], [2.088, 1.476, 1.044], [0.0, 10.334, 3.132], [6.264, 8.96, 3.132], [0.0, 4.429, 3.132], [6.264, 3.055, 3.132], [4.176, 10.334, 3.132], [2.088, 8.96, 3.132], [4.176, 4.429, 3.132], [2.088, 3.055, 3.132], [0.0, 11.708, 5.22], [6.264, 7.381, 5.22], [0.0, 5.803, 5.22], [6.264, 1.476, 5.22], [4.176, 11.708, 5.22], [2.088, 7.381, 5.22], [4.176, 5.803, 5.22], [2.088, 1.476, 5.22], [8.344, 10.327, 7.301], [4.168, 10.327, 7.301], [0.004, 4.421, 7.301], [4.179, 4.421, 7.301], [6.256, 8.954, 7.309], [6.268, 3.048, 7.309], [2.092, 3.048, 7.309], [2.08, 8.954, 7.309], [4.186, 11.71, 9.372], [0.01, 11.71, 9.372], [8.332, 5.801, 9.374], [4.156, 5.801, 9.374], [6.253, 7.373, 9.405], [2.078, 7.373, 9.405], [2.089, 1.471, 9.407], [6.265, 1.471, 9.407], [4.27, 10.335, 11.458], [0.094, 10.335, 11.458], [8.249, 4.432, 11.465], [4.073, 4.432, 11.465], [6.369, 8.979, 11.473], [2.193, 8.979, 11.473], [6.149, 3.076, 11.478], [1.974, 3.076, 11.478], [6.268, 7.421, 13.601], [2.092, 7.421, 13.601], [3.993, 11.521, 13.622], [2.079, 1.51, 13.603], [6.255, 1.51, 13.602], [8.168, 11.521, 13.622], [0.179, 5.621, 13.625], [4.355, 5.621, 13.625], [7.446, 10.48, 15.867], [3.27, 10.48, 15.867], [5.08, 4.574, 15.868], [0.904, 4.574, 15.868], [5.335, 8.506, 15.971], [1.159, 8.506, 15.971], [3.014, 2.601, 15.973], [7.189, 2.601, 15.973], [7.312, 6.549, 16.091], [3.137, 6.549, 16.091], [1.038, 0.647, 16.092], [5.214, 0.647, 16.092], [1.175, 10.464, 17.415], [5.351, 10.464, 17.414], [7.179, 4.558, 17.417], [3.003, 4.558, 17.417], [7.426, 8.551, 17.433], [3.25, 8.551, 17.433], [5.105, 2.647, 17.438], [0.929, 2.647, 17.438], [7.318, 0.641, 17.458], [3.143, 0.641, 17.458], [5.213, 6.546, 17.459], [1.038, 6.546, 17.459], [7.371, 10.49, 18.853], [3.195, 10.49, 18.853], [5.16, 4.586, 18.855], [0.984, 4.586, 18.855], [5.278, 8.52, 18.864], [1.102, 8.52, 18.864], [7.253, 2.614, 18.865], [3.077, 2.614, 18.865], [7.304, 6.55, 18.87], [3.128, 6.55, 18.87], [1.051, 0.644, 18.87], [5.227, 0.644, 18.87], [7.289, 4.582, 20.296], [3.113, 4.582, 20.296], [1.045, 6.55, 20.297], [7.33, 8.524, 20.296], [5.22, 6.55, 20.297], [3.154, 8.524, 20.296], [1.067, 10.486, 20.295], [7.311, 0.643, 20.297], [5.243, 10.486, 20.295], [3.136, 0.643, 20.297], [1.027, 2.618, 20.296], [5.202, 2.618, 20.296], [7.31, 2.614, 21.703], [3.134, 2.614, 21.703], [1.046, 4.584, 21.704], [7.31, 6.553, 21.703], [5.222, 4.584, 21.704], [3.135, 6.553, 21.703], [1.047, 8.519, 21.704], [7.31, 10.49, 21.704], [5.222, 8.519, 21.704], [3.134, 10.49, 21.704], [1.046, 0.648, 21.704], [5.222, 0.648, 21.704], [7.332, 4.582, 23.11], [3.156, 4.582, 23.11], [1.05, 6.55, 23.109], [7.292, 8.524, 23.11], [5.226, 6.55, 23.109], [3.116, 8.524, 23.11], [1.026, 10.488, 23.111], [7.308, 0.645, 23.109], [5.202, 10.488, 23.111], [3.132, 0.645, 23.109], [1.066, 2.619, 23.11], [5.242, 2.619, 23.11]]}, "structure_relaxed_in_r2scan": {"lattice_angstrom": [[8.351, 0.0, 0.0], [0.0, 11.811, 0.0], [-2.094, -5.918, 41.356]], "species": ["Ga", "Ga", "Ga", "Ga", "Ga", "Ga", "Ga", "Ga", "Ga", "Ga", "Ga", "Ga", "Co", "Co", "Co", "Co", "Co", "Co", "Co", "Co", "Co", "Co", "Co", "Co", "Ga", "Ga", "Ga", "Ga", "Ga", "Ga", "Ga", "Ga", "Ga", "Ga", "Ga", "Ga", "Ga", "Ga", "Ga", "Ga", "Sb", "Sb", "Sb", "Sb", "As", "As", "As", "As", "Ga", "Ga", "Ga", "Ga", "Ga", "Ga", "Ga", "Ga", "Sb", "Sb", "Sb", "Sb", "As", "Ga", "As", "Ga", "As", "Ga", "As", "Ga", "Ga", "Sb", "Ga", "Sb", "Ga", "Sb", "Ga", "Sb", "As", "Ga", "As", "Ga", "As", "Ga", "As", "Ga", "Ga", "Sb", "Ga", "Sb", "Ga", "Sb", "Ga", "Sb", "As", "Ga", "As", "Ga", "As", "Ga", "As", "Ga", "Ga", "Sb", "Ga", "Sb", "Ga", "Sb", "Ga", "Sb", "As", "As", "As", "As", "Ga", "Ga", "Ga", "Ga", "Ga", "Ga", "Ga", "Ga", "Sb", "Sb", "Sb", "Sb", "As", "As", "As", "As", "Ga", "Ga", "Ga", "Ga", "Sb", "Sb", "Ga", "Sb", "Sb", "Ga", "Ga", "Ga", "Ga", "Ga", "Ga", "Ga", "Ga", "Ga", "Ga", "Ga", "Ga", "Ga", "Ga", "Ga", "Co", "Co", "Co", "Co", "Co", "Co", "Co", "Co", "Co", "Co", "Co", "Co", "Ga", "Ga", "Ga", "Ga", "Ga", "Ga", "Ga", "Ga", "Ga", "Ga", "Ga", "Ga", "Co", "Co", "Co", "Co", "Co", "Co", "Co", "Co", "Co", "Co", "Co", "Co", "Ga", "Ga", "Ga", "Ga", "Ga", "Ga", "Ga", "Ga", "Ga", "Ga", "Ga", "Ga", "Co", "Co", "Co", "Co", "Co", "Co", "Co", "Co", "Co", "Co", "Co", "Co"], "cartesian_positions_angstrom": [[7.304, 6.574, -16.796], [3.129, 6.578, -16.798], [5.237, 0.673, -16.798], [1.063, 0.669, -16.797], [7.217, 2.645, -16.785], [3.041, 2.646, -16.784], [5.325, 8.551, -16.783], [1.149, 8.55, -16.785], [0.948, 4.611, -16.779], [5.124, 4.611, -16.781], [7.418, 10.516, -16.779], [3.242, 10.517, -16.781], [5.209, 6.573, -15.403], [1.031, 6.572, -15.402], [3.157, 0.668, -15.403], [7.335, 0.666, -15.402], [0.876, 2.679, -15.357], [5.049, 2.682, -15.357], [7.49, 8.584, -15.356], [3.317, 8.587, -15.357], [7.113, 4.581, -15.329], [2.939, 4.581, -15.328], [1.253, 10.486, -15.329], [5.427, 10.487, -15.328], [1.055, 0.678, -14.072], [3.137, 6.585, -14.075], [7.311, 6.584, -14.072], [5.228, 0.68, -14.075], [2.991, 2.624, -13.92], [7.166, 2.624, -13.923], [1.199, 8.529, -13.923], [5.374, 8.53, -13.92], [0.863, 4.606, -13.842], [5.038, 4.608, -13.839], [7.503, 10.511, -13.842], [3.327, 10.513, -13.84], [0.216, 5.587, -11.565], [4.394, 5.585, -11.561], [8.146, 11.492, -11.564], [3.967, 11.489, -11.561], [6.268, 1.54, -11.549], [2.095, 1.544, -11.545], [2.094, 7.447, -11.548], [6.267, 7.45, -11.545], [8.243, 4.445, -9.375], [4.069, 4.444, -9.373], [0.114, 10.35, -9.374], [4.288, 10.349, -9.372], [1.965, 3.08, -9.397], [6.141, 3.079, -9.4], [6.392, 8.985, -9.396], [2.216, 8.984, -9.398], [8.335, 5.81, -7.294], [4.16, 5.811, -7.294], [0.02, 11.716, -7.294], [4.195, 11.717, -7.293], [2.096, 1.481, -7.322], [6.273, 1.48, -7.323], [6.258, 7.386, -7.322], [2.082, 7.385, -7.323], [0.0, 10.334, -5.22], [6.264, 8.96, -5.22], [0.0, 4.429, -5.22], [6.264, 3.055, -5.22], [4.176, 10.334, -5.22], [2.088, 8.96, -5.22], [4.176, 4.429, -5.22], [2.088, 3.055, -5.22], [0.0, 11.708, -3.132], [6.264, 7.381, -3.132], [0.0, 5.803, -3.132], [6.264, 1.476, -3.132], [4.176, 11.708, -3.132], [2.088, 7.381, -3.132], [4.176, 5.803, -3.132], [2.088, 1.476, -3.132], [0.0, 10.334, -1.044], [6.264, 8.96, -1.044], [0.0, 4.429, -1.044], [6.264, 3.055, -1.044], [4.176, 10.334, -1.044], [2.088, 8.96, -1.044], [4.176, 4.429, -1.044], [2.088, 3.055, -1.044], [0.0, 11.708, 1.044], [6.264, 7.381, 1.044], [0.0, 5.803, 1.044], [6.264, 1.476, 1.044], [4.176, 11.708, 1.044], [2.088, 7.381, 1.044], [4.176, 5.803, 1.044], [2.088, 1.476, 1.044], [0.0, 10.334, 3.132], [6.264, 8.96, 3.132], [0.0, 4.429, 3.132], [6.264, 3.055, 3.132], [4.176, 10.334, 3.132], [2.088, 8.96, 3.132], [4.176, 4.429, 3.132], [2.088, 3.055, 3.132], [0.0, 11.708, 5.22], [6.264, 7.381, 5.22], [0.0, 5.803, 5.22], [6.264, 1.476, 5.22], [4.176, 11.708, 5.22], [2.088, 7.381, 5.22], [4.176, 5.803, 5.22], [2.088, 1.476, 5.22], [8.342, 10.329, 7.297], [4.167, 10.328, 7.297], [0.01, 4.423, 7.297], [4.186, 4.424, 7.297], [6.253, 8.955, 7.315], [6.275, 3.05, 7.315], [2.1, 3.05, 7.314], [2.078, 8.955, 7.315], [4.194, 11.708, 9.372], [0.018, 11.708, 9.372], [8.335, 5.802, 9.372], [4.16, 5.802, 9.372], [6.258, 7.376, 9.41], [2.081, 7.376, 9.41], [2.096, 1.471, 9.409], [6.271, 1.471, 9.41], [4.288, 10.34, 11.451], [0.113, 10.342, 11.452], [8.24, 4.435, 11.452], [4.064, 4.436, 11.453], [6.392, 8.976, 11.483], [2.215, 8.976, 11.482], [6.137, 3.071, 11.483], [1.962, 3.07, 11.482], [6.259, 7.437, 13.629], [2.082, 7.437, 13.627], [3.966, 11.476, 13.642], [2.096, 1.532, 13.627], [6.27, 1.531, 13.629], [8.144, 11.479, 13.643], [0.211, 5.571, 13.642], [4.385, 5.574, 13.644], [7.494, 10.5, 15.92], [3.317, 10.5, 15.919], [5.036, 4.595, 15.92], [0.861, 4.595, 15.919], [5.363, 8.517, 16.003], [1.188, 8.516, 16.001], [2.99, 2.611, 16.001], [7.166, 2.612, 16.003], [7.304, 6.571, 16.152], [3.128, 6.572, 16.152], [1.05, 0.666, 16.152], [5.225, 0.666, 16.152], [1.239, 10.475, 17.407], [5.414, 10.475, 17.408], [7.116, 4.57, 17.408], [2.939, 4.569, 17.407], [7.476, 8.574, 17.435], [3.299, 8.573, 17.438], [5.053, 2.668, 17.436], [0.879, 2.668, 17.439], [7.329, 0.654, 17.481], [3.154, 0.654, 17.481], [5.2, 6.559, 17.482], [1.024, 6.559, 17.481], [7.4, 10.504, 18.862], [3.224, 10.504, 18.862], [5.13, 4.598, 18.862], [0.954, 4.599, 18.862], [5.301, 8.537, 18.866], [1.125, 8.536, 18.867], [7.228, 2.632, 18.866], [3.053, 2.631, 18.867], [7.297, 6.567, 18.878], [3.12, 6.564, 18.879], [1.058, 0.659, 18.879], [5.232, 0.662, 18.878], [7.276, 4.596, 20.297], [3.1, 4.593, 20.3], [1.04, 6.567, 20.304], [7.332, 8.538, 20.3], [5.214, 6.567, 20.305], [3.161, 8.536, 20.296], [1.078, 10.498, 20.3], [7.315, 0.662, 20.305], [5.253, 10.502, 20.297], [3.139, 0.662, 20.304], [1.018, 2.631, 20.296], [5.197, 2.633, 20.3], [7.321, 2.63, 21.715], [3.144, 2.63, 21.716], [1.054, 4.599, 21.716], [7.308, 6.566, 21.716], [5.228, 4.598, 21.716], [3.13, 6.564, 21.716], [1.034, 8.535, 21.716], [7.302, 10.503, 21.716], [5.209, 8.535, 21.714], [3.124, 10.504, 21.716], [1.048, 0.659, 21.716], [5.221, 0.66, 21.716], [7.362, 4.593, 23.135], [3.188, 4.597, 23.141], [1.047, 6.563, 23.134], [7.254, 8.539, 23.14], [5.225, 6.563, 23.126], [3.075, 8.541, 23.13], [0.99, 10.502, 23.141], [7.304, 0.658, 23.126], [5.168, 10.499, 23.136], [3.131, 0.658, 23.134], [1.104, 2.636, 23.131], [5.275, 2.634, 23.14]]}}, {"contact_face": "(210)", "contact_strains_percent": [3.5, -1.8], "area_angstrom2": 74.0, "formula": "As17Co37Ga75Sb19", "electron_barrier_eV": 0.09, "hole_barrier_eV": 0.32, "interface_energy_J_per_m2": 0.94, "k_mesh": [4, 2, 1], "largest_force_eV_per_angstrom": 0.205, "relaxation_settled": true, "thickest_mixed_layer_angstrom": 0.0, "contact_atoms": 76, "contact_atoms_over_3.6_angstrom_from_the_semiconductors": 49, "structure_from_the_learned_potential": {"lattice_angstrom": [[0.0, 5.905, 0.0], [-12.527, 0.0, 0.0], [-0.237, 2.803, 37.401]], "species": ["Co", "Co", "Co", "Co", "Ga", "Ga", "Ga", "Ga", "Co", "Co", "Co", "Co", "Ga", "Ga", "Ga", "Ga", "Co", "Co", "Co", "Co", "Ga", "Ga", "Ga", "Ga", "Ga", "Sb", "Ga", "Sb", "Sb", "Sb", "As", "As", "As", "Ga", "Ga", "Ga", "Ga", "Ga", "Ga", "Sb", "Sb", "Sb", "As", "Ga", "As", "Ga", "As", "Ga", "Ga", "Sb", "Ga", "Sb", "Ga", "Sb", "As", "Ga", "As", "Ga", "As", "Ga", "Ga", "Sb", "Ga", "Sb", "Ga", "Sb", "As", "Ga", "As", "Ga", "As", "Ga", "Ga", "Sb", "Ga", "Sb", "Ga", "Sb", "As", "As", "As", "Ga", "Ga", "Ga", "Ga", "Sb", "Ga", "Ga", "Sb", "Sb", "As", "As", "Ga", "Ga", "Ga", "Co", "Ga", "Ga", "Ga", "Ga", "Co", "Co", "Co", "Co", "Ga", "Ga", "Ga", "Ga", "Co", "Co", "Co", "Co", "Ga", "Ga", "Ga", "Ga", "Co", "Co", "Co", "Co", "Ga", "Ga", "Ga", "Ga", "Co", "Co", "Co", "Co", "Ga", "Ga", "Ga", "Ga", "Co", "Co", "Co", "Co", "Ga", "Ga", "Ga", "Ga", "Co", "Co", "Co", "Co", "Ga", "Ga", "Ga", "Ga"], "cartesian_positions_angstrom": [[-10.551, 0.886, -16.417], [-4.294, 0.855, -16.385], [-10.558, 3.835, -16.407], [-4.288, 3.828, -16.373], [-12.428, 5.327, -15.78], [-6.16, 2.334, -15.751], [-12.429, 2.382, -15.757], [-6.156, 5.269, -15.74], [-1.789, 0.906, -15.195], [-8.053, 0.827, -15.178], [-8.057, 3.837, -15.167], [-1.806, 3.854, -15.127], [-3.659, 2.33, -14.492], [-9.908, 2.364, -14.545], [-9.932, 5.309, -14.481], [-3.652, 5.302, -14.431], [-11.806, 0.905, -13.883], [-5.586, 0.802, -13.86], [-11.867, 3.936, -13.795], [-5.529, 3.743, -13.718], [-7.546, 2.297, -13.346], [-1.194, 5.43, -13.283], [-1.198, 2.455, -13.24], [-7.495, 5.209, -13.194], [-4.908, 5.176, -11.936], [-10.885, 2.412, -11.991], [-11.259, 5.373, -11.882], [-5.082, 2.103, -11.742], [-2.314, 1.316, -11.182], [-8.741, 6.061, -11.01], [-12.481, 4.657, -9.506], [-4.203, 4.592, -9.464], [-8.343, 4.169, -9.242], [-2.027, 3.264, -9.423], [-6.121, 2.999, -9.378], [-10.607, 3.059, -9.333], [-8.344, 5.724, -7.302], [-0.03, 5.821, -7.306], [-4.135, 5.868, -7.293], [-2.066, 1.584, -7.338], [-10.437, 1.413, -7.317], [-6.272, 1.429, -7.312], [-8.351, 4.429, -5.22], [-10.439, 3.055, -5.22], [-4.176, 4.429, -5.22], [-6.264, 3.055, -5.22], [-12.527, 4.429, -5.22], [-2.088, 3.055, -5.22], [-8.351, 5.803, -3.132], [-10.439, 1.476, -3.132], [-4.176, 5.803, -3.132], [-6.264, 1.476, -3.132], [-12.527, 5.803, -3.132], [-2.088, 1.476, -3.132], [-8.351, 4.429, -1.044], [-10.439, 3.055, -1.044], [-4.176, 4.429, -1.044], [-6.264, 3.055, -1.044], [-12.527, 4.429, -1.044], [-2.088, 3.055, -1.044], [-8.351, 5.803, 1.044], [-10.439, 1.476, 1.044], [-4.176, 5.803, 1.044], [-6.264, 1.476, 1.044], [-12.527, 5.803, 1.044], [-2.088, 1.476, 1.044], [-8.351, 4.429, 3.132], [-10.439, 3.055, 3.132], [-4.176, 4.429, 3.132], [-6.264, 3.055, 3.132], [-12.527, 4.429, 3.132], [-2.088, 3.055, 3.132], [-8.351, 5.803, 5.22], [-10.439, 1.476, 5.22], [-4.176, 5.803, 5.22], [-6.264, 1.476, 5.22], [-12.527, 5.803, 5.22], [-2.088, 1.476, 5.22], [-4.2, 4.482, 7.235], [-12.462, 4.382, 7.29], [-8.381, 4.347, 7.261], [-2.086, 3.2, 7.198], [-6.267, 3.076, 7.29], [-10.415, 2.883, 7.516], [-4.162, 5.92, 9.252], [-2.068, 1.614, 9.238], [-0.098, 5.803, 9.291], [-8.226, 5.677, 9.29], [-6.286, 1.568, 9.416], [-10.393, 1.234, 9.818], [-3.7, 4.336, 11.024], [-1.275, 5.054, 11.546], [-7.768, 4.994, 11.632], [-7.584, 2.252, 11.656], [-1.408, 2.198, 11.682], [-9.479, 0.84, 12.27], [-5.107, 5.211, 12.805], [-11.344, 2.183, 12.772], [-11.234, 5.18, 12.802], [-5.134, 2.247, 12.932], [-0.579, 3.705, 13.331], [-0.842, 0.625, 13.391], [-7.003, 0.702, 13.499], [-6.939, 3.708, 13.513], [-2.637, 2.215, 14.048], [-8.895, 5.135, 14.065], [-8.891, 2.273, 14.076], [-2.657, 5.13, 14.101], [-4.505, 0.72, 14.744], [-10.756, 0.74, 14.758], [-10.784, 3.672, 14.772], [-4.482, 3.686, 14.802], [-0.132, 2.188, 15.313], [-0.12, 5.157, 15.331], [-6.379, 5.163, 15.392], [-6.395, 2.197, 15.397], [-1.986, 3.664, 15.975], [-1.998, 0.735, 15.975], [-8.276, 3.688, 15.985], [-8.27, 0.727, 16.015], [-10.154, 5.159, 16.612], [-3.879, 5.162, 16.638], [-10.15, 2.206, 16.619], [-3.879, 2.198, 16.627], [-5.768, 3.678, 17.277], [-12.041, 3.679, 17.245], [-5.762, 0.727, 17.277], [-12.03, 0.73, 17.232], [-7.647, 5.154, 17.874], [-1.382, 5.16, 17.852], [-7.649, 2.204, 17.874], [-1.381, 2.204, 17.859], [-3.262, 3.679, 18.505], [-9.532, 3.682, 18.488], [-3.259, 0.728, 18.503], [-9.532, 0.725, 18.495], [-5.14, 5.151, 19.147], [-11.412, 5.16, 19.115], [-5.141, 2.198, 19.142], [-11.412, 2.209, 19.116], [-0.76, 3.691, 19.724], [-7.022, 3.67, 19.741], [-0.759, 0.733, 19.735], [-7.021, 0.72, 19.753], [-2.642, 5.169, 20.373], [-8.9, 5.149, 20.364], [-2.642, 2.205, 20.379], [-8.911, 2.199, 20.359]]}, "structure_relaxed_in_r2scan": {"lattice_angstrom": [[0.0, 5.905, 0.0], [-12.527, 0.0, 0.0], [-0.185, 2.723, 37.424]], "species": ["Co", "Co", "Co", "Co", "Ga", "Ga", "Ga", "Ga", "Co", "Co", "Co", "Co", "Ga", "Ga", "Ga", "Ga", "Co", "Co", "Co", "Co", "Ga", "Ga", "Ga", "Ga", "Ga", "Sb", "Ga", "Sb", "Sb", "Sb", "As", "As", "As", "Ga", "Ga", "Ga", "Ga", "Ga", "Ga", "Sb", "Sb", "Sb", "As", "Ga", "As", "Ga", "As", "Ga", "Ga", "Sb", "Ga", "Sb", "Ga", "Sb", "As", "Ga", "As", "Ga", "As", "Ga", "Ga", "Sb", "Ga", "Sb", "Ga", "Sb", "As", "Ga", "As", "Ga", "As", "Ga", "Ga", "Sb", "Ga", "Sb", "Ga", "Sb", "As", "As", "As", "Ga", "Ga", "Ga", "Ga", "Sb", "Ga", "Ga", "Sb", "Sb", "As", "As", "Ga", "Ga", "Ga", "Co", "Ga", "Ga", "Ga", "Ga", "Co", "Co", "Co", "Co", "Ga", "Ga", "Ga", "Ga", "Co", "Co", "Co", "Co", "Ga", "Ga", "Ga", "Ga", "Co", "Co", "Co", "Co", "Ga", "Ga", "Ga", "Ga", "Co", "Co", "Co", "Co", "Ga", "Ga", "Ga", "Ga", "Co", "Co", "Co", "Co", "Ga", "Ga", "Ga", "Ga", "Co", "Co", "Co", "Co", "Ga", "Ga", "Ga", "Ga"], "cartesian_positions_angstrom": [[-10.553, 0.901, -16.439], [-4.294, 0.874, -16.366], [-10.557, 3.851, -16.452], [-4.289, 3.842, -16.375], [-12.424, 5.333, -15.773], [-6.169, 2.364, -15.746], [-12.437, 2.394, -15.747], [-6.158, 5.291, -15.726], [-1.794, 0.912, -15.187], [-8.042, 0.847, -15.2], [-8.068, 3.874, -15.192], [-1.83, 3.867, -15.117], [-3.666, 2.345, -14.483], [-9.905, 2.376, -14.609], [-9.929, 5.334, -14.519], [-3.662, 5.321, -14.434], [-11.781, 0.918, -13.856], [-5.617, 0.845, -13.817], [-11.797, 3.913, -13.822], [-5.539, 3.787, -13.73], [-7.587, 2.359, -13.343], [-1.132, 5.398, -13.32], [-1.129, 2.453, -13.269], [-7.515, 5.243, -13.216], [-4.934, 5.235, -11.935], [-10.657, 2.43, -12.018], [-11.168, 5.364, -11.918], [-5.052, 2.181, -11.75], [-2.291, 1.392, -11.227], [-8.676, 5.989, -10.947], [-12.487, 4.674, -9.52], [-4.237, 4.651, -9.457], [-8.369, 4.068, -9.203], [-2.061, 3.307, -9.412], [-6.101, 3.011, -9.366], [-10.664, 3.007, -9.344], [-8.353, 5.701, -7.325], [-0.042, 5.806, -7.31], [-4.137, 5.892, -7.271], [-2.068, 1.599, -7.347], [-10.452, 1.396, -7.307], [-6.285, 1.427, -7.312], [-8.351, 4.429, -5.22], [-10.439, 3.055, -5.22], [-4.176, 4.429, -5.22], [-6.264, 3.055, -5.22], [-12.527, 4.429, -5.22], [-2.088, 3.055, -5.22], [-8.351, 5.803, -3.132], [-10.439, 1.476, -3.132], [-4.176, 5.803, -3.132], [-6.264, 1.476, -3.132], [-12.527, 5.803, -3.132], [-2.088, 1.476, -3.132], [-8.351, 4.429, -1.044], [-10.439, 3.055, -1.044], [-4.176, 4.429, -1.044], [-6.264, 3.055, -1.044], [-12.527, 4.429, -1.044], [-2.088, 3.055, -1.044], [-8.351, 5.803, 1.044], [-10.439, 1.476, 1.044], [-4.176, 5.803, 1.044], [-6.264, 1.476, 1.044], [-12.527, 5.803, 1.044], [-2.088, 1.476, 1.044], [-8.351, 4.429, 3.132], [-10.439, 3.055, 3.132], [-4.176, 4.429, 3.132], [-6.264, 3.055, 3.132], [-12.527, 4.429, 3.132], [-2.088, 3.055, 3.132], [-8.351, 5.803, 5.22], [-10.439, 1.476, 5.22], [-4.176, 5.803, 5.22], [-6.264, 1.476, 5.22], [-12.527, 5.803, 5.22], [-2.088, 1.476, 5.22], [-4.233, 4.492, 7.227], [-12.489, 4.385, 7.268], [-8.426, 4.393, 7.309], [-2.117, 3.21, 7.196], [-6.309, 3.105, 7.279], [-10.441, 2.914, 7.478], [-4.198, 5.946, 9.229], [-2.084, 1.603, 9.213], [-0.136, 5.78, 9.277], [-8.335, 5.706, 9.406], [-6.353, 1.552, 9.361], [-10.503, 1.341, 9.8], [-3.713, 4.344, 10.98], [-1.282, 5.004, 11.516], [-7.615, 4.893, 11.655], [-7.447, 2.218, 11.666], [-1.364, 2.168, 11.636], [-9.419, 0.729, 12.111], [-5.042, 5.135, 12.835], [-11.321, 2.099, 12.742], [-11.215, 5.095, 12.781], [-5.088, 2.142, 12.98], [-0.57, 3.636, 13.3], [-0.78, 0.586, 13.354], [-6.965, 0.615, 13.447], [-6.872, 3.633, 13.522], [-2.586, 2.15, 14.055], [-8.834, 5.062, 14.036], [-8.815, 2.172, 14.021], [-2.586, 5.051, 14.112], [-4.411, 0.641, 14.743], [-10.688, 0.679, 14.666], [-10.73, 3.587, 14.701], [-4.442, 3.627, 14.796], [-0.081, 2.116, 15.276], [-0.063, 5.096, 15.298], [-6.324, 5.111, 15.376], [-6.34, 2.111, 15.386], [-1.928, 3.595, 15.959], [-1.94, 0.668, 15.973], [-8.228, 3.616, 15.941], [-8.235, 0.658, 15.982], [-10.106, 5.091, 16.578], [-3.821, 5.092, 16.651], [-10.1, 2.137, 16.589], [-3.828, 2.135, 16.633], [-5.722, 3.613, 17.262], [-11.992, 3.611, 17.214], [-5.711, 0.66, 17.266], [-11.975, 0.665, 17.194], [-7.592, 5.088, 17.866], [-1.33, 5.094, 17.866], [-7.599, 2.139, 17.865], [-1.329, 2.136, 17.873], [-3.205, 3.612, 18.521], [-9.482, 3.62, 18.47], [-3.206, 0.664, 18.515], [-9.48, 0.658, 18.475], [-5.088, 5.088, 19.152], [-11.365, 5.096, 19.101], [-5.086, 2.136, 19.148], [-11.364, 2.143, 19.101], [-0.697, 3.626, 19.75], [-6.956, 3.603, 19.753], [-0.704, 0.665, 19.76], [-6.962, 0.666, 19.765], [-2.588, 5.104, 20.394], [-8.837, 5.088, 20.358], [-2.584, 2.137, 20.4], [-8.859, 2.14, 20.351]]}}], "notes_on_the_results": {"notes": ["at electron barriers under 0.19 eV the Fermi level is inside r²SCAN's own conduction band, whose electrons may hold the barrier up", "the search could add or remove atoms at the chemical potentials given, as if from a reservoir, and the interface energy includes what that gained; had the two crystals been their only source, with pure elements left over or the alloy's proportions shifted, the same cells would give 0.93 J/m², or less if those elements reacted in turn"]}, "run_times": ["structure search with the learned potential PET-MAD, 6 runs (105 to 225 atoms): 532 to 1,568 s each on 16 vCPUs (AMD EPYC).", "r²SCAN relaxation in our DFT code, 2 runs (106 to 148 atoms): 347 to 2,336 s each on 16 vCPUs (AMD EPYC).", "a step, with no result: 12,975 s on 16 vCPUs (AMD EPYC).", "r²SCAN relaxation in our DFT code, 2 runs (212 to 225 atoms): 2,578 to 3,451 s each on 60 vCPUs (AMD EPYC).", "r²SCAN single point in our DFT code, 3 runs (148 to 225 atoms): 616 to 1,357 s each on 60 vCPUs (AMD EPYC, Intel Xeon)."]}